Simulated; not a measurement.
{"material": "amorphous SiO₂ on GaSb", "family": "amorphous insulators on silicon, germanium and other cubic channels", "design": {"channel": "GaSb", "host": "Si", "guest": null, "share": 0.4, "nitrogen": 0}, "what": "one periodic stack of amorphous SiO₂ and GaSb(001), with two interfaces", "formula": "Ga48O128Sb40Si58", "method": "A stack is periodic, with two abrupt interfaces on GaSb(001), and has no native oxide, interlayer, hydrogen or fixed charge. Both of the channel's faces end in Ga. The insulator has just enough extra anions to take the electrons of the faces' cut bonds. The insulator was melted and quenched between the faces by the learned potential PET-MAD, with every mass set to 25 u, under restraints that keep the channel whole, its back bonds free of anions, the anions apart and the film unpolarised. Then r²SCAN relaxed it for up to about eight steps at one k-point, with the channel's inner planes held, and lined up the two sides by the potentials at their atoms. The insulator's edges are medians over 6 cells of the glass alone, which PET-MAD quenched and r²SCAN relaxed. They are from PBE0 with 1/ε∞ of exact exchange, in one snapshot of PET-MAD's zero-point and 300 K vibrations. The channel's edges are HSE06's at r²SCAN's lattice, with the valence edge raised as spin–orbit coupling raises r²SCAN's. The code is our DFT code, but for the channel's lattice and spin–orbit shift and the glass's ε∞, which are VASP's.", "check_against_measurements": {"summary": "This method failed its check, against internal photoemission from one group on 12 channels and photoemission from seven groups on silicon. Between channels, a change in the insulator's conduction edge over the channel's valence edge was 0.68 eV off (root mean square), where 0.5 was allowed and predicting no change gives 0.70. A change of insulator was 0.69 eV off for electrons, against 0.64, and 0.87 for holes, against 0.92. Without silica, both were about twice as far off as predicting no change. Against internal photoemission, the conduction edges of insulators other than silica lay 0.5 eV too low on silicon, on average, and 0.5 eV too high on germanium. Barriers for holes were 0.7 eV too high on average, and Al₂O₃'s and HfO₂'s on silicon 0.9 to 2.3 eV too high. Nine of the alloy channels weren't compared, SiGe among them. The channel's gap, which the barrier for electrons subtracts, is unchecked, as are the density, the permittivity and the bonds.", "properties": {}}, "caveats": ["The potential feels no long-range field, and it sets where the ions near the interface end up, and so the interface's dipole. Melting eight pairs again in r²SCAN moved their mean barriers by up to 0.7 eV, and the standard errors leave that out.", "A stack has a gap if r²SCAN gives it over 0.3 eV at its one k-point. The others are averaged in, and the mean is unsound if they are the majority.", "By our own rule, a cell is partly crystallised if its cations' strongest Bragg peak is over half a perfect crystal's. Glassy ones have 0.15 to 0.4 of it, and some lie between.", "The hybrid's gaps of these glasses can miss those of real films by about 2 eV either way. Silica's is 9.9 eV against a measured 8.9 (Afanas'ev and Stesmans, 2000)."], "this_stack": {"electron_barrier_ev": 3.527, "hole_barrier_ev": 5.787, "r2scan_gap_at_one_k_point_ev": 0.961}, "mean_of_all_stacks": {"electron_barrier_ev": 3.884, "hole_barrier_ev": 5.429, "percent_with_a_gap": 70.0}, "partly_crystallised": false, "strongest_bragg_peak_of_the_cations": 0.184, "mean_atom_of_the_channel_faces": {"bonds_to_insulator_anions": 1.938, "bonds_to_insulator_cations": 0.062, "bonds_along_the_face": 0.0, "share_with_under_four_bonds": 0.062}, "largest_force_left_ev_angstrom": 0.058, "quench_ps": 13.8, "structure_from_learned_potential": {"lattice_angstrom": [[12.272, 0.0, 0.0], [0.0, 12.272, 0.0], [0.0, 0.0, 33.803]], "sites_fractional": [["Ga", 0.9933, 0.9789, 0.4501], ["Ga", 0.2877, 0.2903, 0.4489], ["Ga", 0.032, 0.5267, 0.4568], ["Ga", 0.2283, 0.7423, 0.4595], ["Ga", 0.5137, 0.0344, 0.4567], ["Ga", 0.724, 0.2366, 0.4561], ["Ga", 0.5013, 0.4871, 0.4581], ["Ga", 0.8041, 0.7876, 0.4533], ["Sb", 0.1328, 0.3872, 0.4077], ["Sb", 0.3754, 0.1295, 0.4073], ["Sb", 0.1282, 0.8674, 0.4059], ["Sb", 0.3767, 0.6269, 0.4155], ["Sb", 0.6323, 0.3828, 0.4083], ["Sb", 0.8701, 0.1238, 0.4107], ["Sb", 0.6344, 0.8856, 0.4144], ["Sb", 0.887, 0.6295, 0.409], ["Ga", 0.9989, 0.2518, 0.3657], ["Ga", 0.2505, 0.9993, 0.3633], ["Ga", 0.0029, 0.7495, 0.3613], ["Ga", 0.2578, 0.5094, 0.3634], ["Ga", 0.504, 0.2544, 0.3635], ["Ga", 0.7502, 0.0021, 0.3637], ["Ga", 0.5039, 0.7554, 0.368], ["Ga", 0.7588, 0.5059, 0.3635], ["Sb", 0.125, 0.125, 0.3177], ["Sb", 0.375, 0.375, 0.3177], ["Sb", 0.125, 0.625, 0.3177], ["Sb", 0.375, 0.875, 0.3177], ["Sb", 0.625, 0.125, 0.3177], ["Sb", 0.875, 0.375, 0.3177], ["Sb", 0.625, 0.625, 0.3177], ["Sb", 0.875, 0.875, 0.3177], ["Ga", 0.0, 0.0, 0.2723], ["Ga", 0.25, 0.25, 0.2723], ["Ga", 0.0, 0.5, 0.2723], ["Ga", 0.25, 0.75, 0.2723], ["Ga", 0.5, 0.0, 0.2723], ["Ga", 0.75, 0.25, 0.2723], ["Ga", 0.5, 0.5, 0.2723], ["Ga", 0.75, 0.75, 0.2723], ["Sb", 0.125, 0.375, 0.2269], ["Sb", 0.375, 0.125, 0.2269], ["Sb", 0.125, 0.875, 0.2269], ["Sb", 0.375, 0.625, 0.2269], ["Sb", 0.625, 0.375, 0.2269], ["Sb", 0.875, 0.125, 0.2269], ["Sb", 0.625, 0.875, 0.2269], ["Sb", 0.875, 0.625, 0.2269], ["Ga", 0.0, 0.25, 0.1815], ["Ga", 0.25, 0.0, 0.1815], ["Ga", 0.0, 0.75, 0.1815], ["Ga", 0.25, 0.5, 0.1815], ["Ga", 0.5, 0.25, 0.1815], ["Ga", 0.75, 0.0, 0.1815], ["Ga", 0.5, 0.75, 0.1815], ["Ga", 0.75, 0.5, 0.1815], ["Sb", 0.125, 0.125, 0.1361], ["Sb", 0.375, 0.375, 0.1361], ["Sb", 0.125, 0.625, 0.1361], ["Sb", 0.375, 0.875, 0.1361], ["Sb", 0.625, 0.125, 0.1361], ["Sb", 0.875, 0.375, 0.1361], ["Sb", 0.625, 0.625, 0.1361], ["Sb", 0.875, 0.875, 0.1361], ["Ga", 0.9967, 0.0067, 0.0895], ["Ga", 0.2515, 0.2456, 0.0904], ["Ga", 0.0055, 0.4949, 0.0914], ["Ga", 0.2483, 0.7505, 0.0903], ["Ga", 0.5044, 0.9962, 0.0908], ["Ga", 0.7485, 0.2531, 0.0917], ["Ga", 0.5159, 0.4875, 0.0912], ["Ga", 0.7554, 0.7431, 0.091], ["Sb", 0.1178, 0.3604, 0.0459], ["Sb", 0.3781, 0.1167, 0.0445], ["Sb", 0.132, 0.8907, 0.0459], ["Sb", 0.384, 0.6131, 0.052], ["Sb", 0.6242, 0.3541, 0.0411], ["Sb", 0.8642, 0.1345, 0.0433], ["Sb", 0.6326, 0.8715, 0.0454], ["Sb", 0.8795, 0.6161, 0.0469], ["Ga", 0.9715, 0.2712, 0.9937], ["Ga", 0.2826, 0.9802, 0.9944], ["Ga", 0.9845, 0.7736, 0.0102], ["Ga", 0.2724, 0.4686, 0.0109], ["Ga", 0.5152, 0.1899, 0.9911], ["Ga", 0.7212, 0.0201, 0.9984], ["Ga", 0.4596, 0.7806, 0.014], ["Ga", 0.7635, 0.4787, 0.0021], ["Si", 0.913, 0.7083, 0.8011], ["O", 0.5083, 0.845, 0.7717], ["O", 0.635, 0.6924, 0.561], ["O", 0.044, 0.9962, 0.5456], ["O", 0.6607, 0.4536, 0.895], ["O", 0.8442, 0.949, 0.6908], ["O", 0.817, 0.0301, 0.9574], ["O", 0.3085, 0.8136, 0.6225], ["Si", 0.9341, 0.3007, 0.8373], ["Si", 0.0644, 0.2767, 0.9081], ["Si", 0.5675, 0.8057, 0.553], ["O", 0.8189, 0.7303, 0.6919], ["O", 0.3852, 0.7262, 0.9107], ["O", 0.7539, 0.1463, 0.6919], ["O", 0.39, 0.9438, 0.822], ["O", 0.1954, 0.6186, 0.915], ["O", 0.9952, 0.0298, 0.7957], ["O", 0.2583, 0.053, 0.9483], ["O", 0.9849, 0.3434, 0.7125], ["O", 0.5564, 0.3716, 0.7174], ["O", 0.7992, 0.0433, 0.8339], ["O", 0.7731, 0.5306, 0.8325], ["Si", 0.6201, 0.3751, 0.7586], ["Si", 0.268, 0.9937, 0.8244], ["O", 0.2237, 0.3049, 0.4964], ["O", 0.917, 0.6545, 0.6262], ["O", 0.5846, 0.0495, 0.9685], ["O", 0.0215, 0.4903, 0.5095], ["O", 0.3141, 0.1067, 0.7049], ["O", 0.5574, 0.3344, 0.5351], ["O", 0.3782, 0.3021, 0.6797], ["Si", 0.5612, 0.9861, 0.9245], ["O", 0.2167, 0.5349, 0.5476], ["O", 0.5346, 0.4209, 0.7916], ["O", 0.4338, 0.3437, 0.4702], ["Si", 0.2792, 0.2341, 0.7028], ["O", 0.263, 0.105, 0.7988], ["O", 0.3783, 0.3847, 0.8971], ["O", 0.997, 0.6153, 0.8153], ["Si", 0.8376, 0.6246, 0.6632], ["Si", 0.5397, 0.4634, 0.5478], ["O", 0.3746, 0.7231, 0.6952], ["Si", 0.2702, 0.2481, 0.5357], ["O", 0.8185, 0.656, 0.7733], ["O", 0.8051, 0.2871, 0.4973], ["Si", 0.6718, 0.0385, 0.8477], ["O", 0.1902, 0.2846, 0.8969], ["Si", 0.6503, 0.9276, 0.6183], ["O", 0.0166, 0.9349, 0.9377], ["Si", 0.2887, 0.9386, 0.6064], ["Si", 0.9395, 0.473, 0.9361], ["Si", 0.2637, 0.7159, 0.8928], ["Si", 0.8778, 0.0893, 0.7985], ["O", 0.4486, 0.2005, 0.7811], ["O", 0.7731, 0.1712, 0.6181], ["O", 0.1841, 0.5181, 0.8106], ["O", 0.3252, 0.9474, 0.5614], ["Si", 0.9108, 0.8173, 0.874], ["Si", 0.0429, 0.9596, 0.5913], ["O", 0.6957, 0.837, 0.6476], ["O", 0.2589, 0.8962, 0.6903], ["O", 0.0082, 0.5676, 0.9574], ["O", 0.2449, 0.0156, 0.8708], ["O", 0.896, 0.5342, 0.6911], ["O", 0.0968, 0.0623, 0.4761], ["O", 0.5455, 0.5307, 0.5069], ["Si", 0.3502, 0.9937, 0.6846], ["O", 0.2554, 0.6988, 0.8455], ["Si", 0.1283, 0.6209, 0.9561], ["O", 0.1562, 0.2412, 0.6826], ["O", 0.1976, 0.8274, 0.9049], ["O", 0.0424, 0.5148, 0.7504], ["O", 0.7585, 0.3753, 0.6344], ["O", 0.0967, 0.491, 0.6735], ["Si", 0.8525, 0.0709, 0.7098], ["O", 0.003, 0.2294, 0.8691], ["O", 0.0037, 0.3992, 0.8173], ["O", 0.2703, 0.3351, 0.5723], ["O", 0.669, 0.8548, 0.5261], ["O", 0.3705, 0.8632, 0.9866], ["O", 0.5762, 0.232, 0.6587], ["O", 0.0046, 0.8362, 0.5987], ["O", 0.5472, 0.4346, 0.6465], ["Si", 0.4996, 0.5482, 0.7889], ["O", 0.751, 0.9661, 0.5908], ["O", 0.1331, 0.6411, 0.4845], ["O", 0.3985, 0.5656, 0.8186], ["O", 0.9973, 0.9014, 0.8542], ["O", 0.8452, 0.7442, 0.5608], ["Si", 0.9528, 0.72, 0.5863], ["O", 0.0265, 0.4028, 0.9123], ["Si", 0.8783, 0.2372, 0.5315], ["Si", 0.8308, 0.0666, 0.5889], ["O", 0.995, 0.7447, 0.9006], ["Si", 0.022, 0.2439, 0.6842], ["Si", 0.8829, 0.9228, 0.9463], ["O", 0.2675, 0.8342, 0.4983], ["O", 0.1875, 0.6841, 0.6636], ["O", 0.4644, 0.9511, 0.7037], ["Si", 0.0568, 0.5077, 0.798], ["Si", 0.3514, 0.6254, 0.7265], ["Si", 0.493, 0.2605, 0.5033], ["O", 0.9841, 0.8115, 0.7842], ["Si", 0.6136, 0.5378, 0.9285], ["O", 0.3936, 0.2018, 0.5264], ["O", 0.1608, 0.9747, 0.6116], ["O", 0.5825, 0.047, 0.7572], ["O", 0.4371, 0.9984, 0.9108], ["Si", 0.4291, 0.3797, 0.9418], ["O", 0.8957, 0.2184, 0.803], ["O", 0.5778, 0.1745, 0.4804], ["Si", 0.5717, 0.1572, 0.7832], ["O", 0.698, 0.5588, 0.9642], ["Si", 0.7302, 0.5677, 0.7897], ["O", 0.0944, 0.7512, 0.9657], ["O", 0.0441, 0.654, 0.5613], ["O", 0.6059, 0.1397, 0.8289], ["Si", 0.3676, 0.8894, 0.5207], ["O", 0.3591, 0.0144, 0.637], ["Si", 0.6736, 0.1484, 0.6549], ["O", 0.8985, 0.886, 0.4732], ["Si", 0.321, 0.2209, 0.7898], ["Si", 0.5012, 0.8733, 0.8186], ["Si", 0.7384, 0.7381, 0.5335], ["O", 0.8553, 0.5228, 0.9046], ["O", 0.7211, 0.4622, 0.7599], ["O", 0.3639, 0.1769, 0.8904], ["O", 0.4634, 0.5781, 0.744], ["O", 0.9469, 0.0419, 0.6092], ["O", 0.8236, 0.0648, 0.756], ["O", 0.9582, 0.2717, 0.642], ["O", 0.4976, 0.7756, 0.8505], ["O", 0.7648, 0.6868, 0.4915], ["O", 0.034, 0.2177, 0.9491], ["O", 0.1941, 0.1434, 0.5446], ["O", 0.665, 0.8722, 0.7222], ["O", 0.2909, 0.5304, 0.7011], ["O", 0.4216, 0.4842, 0.5691], ["O", 0.2618, 0.5049, 0.6229], ["O", 0.0026, 0.2071, 0.5219], ["O", 0.6153, 0.931, 0.8298], ["Si", 0.2927, 0.4656, 0.578], ["Si", 0.8488, 0.2941, 0.6172], ["Si", 0.308, 0.2887, 0.8764], ["O", 0.8738, 0.8389, 0.9832], ["Si", 0.0408, 0.9124, 0.8091], ["O", 0.6182, 0.0355, 0.6432], ["O", 0.5695, 0.8522, 0.9238], ["Si", 0.5075, 0.3365, 0.6756], ["O", 0.6096, 0.6189, 0.7966], ["O", 0.9687, 0.13, 0.7003], ["Si", 0.7581, 0.8466, 0.6896], ["O", 0.8823, 0.3998, 0.9724], ["O", 0.8303, 0.8757, 0.905], ["O", 0.8751, 0.3137, 0.5716], ["O", 0.8481, 0.7517, 0.8403], ["O", 0.2709, 0.2735, 0.7491], ["O", 0.5036, 0.2712, 0.9478], ["O", 0.8264, 0.12, 0.5462], ["Si", 0.2097, 0.5516, 0.6635], ["Si", 0.2767, 0.6125, 0.8098], ["O", 0.6374, 0.4818, 0.5801], ["O", 0.4505, 0.7902, 0.5335], ["O", 0.6549, 0.2513, 0.7678], ["O", 0.1987, 0.5863, 0.9925], ["O", 0.3043, 0.2985, 0.8284], ["O", 0.1724, 0.9136, 0.8075], ["O", 0.7213, 0.5763, 0.6468], ["Si", 0.5539, 0.9286, 0.738], ["Si", 0.0859, 0.1028, 0.5208], ["Si", 0.0041, 0.4735, 0.7072], ["Si", 0.28, 0.7793, 0.6677], ["Si", 0.1045, 0.5797, 0.5281], ["Si", 0.664, 0.4706, 0.6266], ["O", 0.6508, 0.0387, 0.8949], ["O", 0.2794, 0.6644, 0.7652], ["O", 0.5519, 0.8811, 0.5925], ["O", 0.8275, 0.3447, 0.8612], ["O", 0.5862, 0.6507, 0.9061], ["Si", 0.5105, 0.7544, 0.8977], ["O", 0.4381, 0.9773, 0.4969], ["Si", 0.0786, 0.8247, 0.9243], ["O", 0.3371, 0.3801, 0.9758], ["Si", 0.3213, 0.0606, 0.9066], ["Si", 0.7768, 0.4619, 0.8726], ["O", 0.5025, 0.4887, 0.9469]]}, "structure_after_r2scan": {"lattice_angstrom": [[12.272, 0.0, 0.0], [0.0, 12.272, 0.0], [0.0, 0.0, 33.803]], "sites_fractional": [["Ga", 0.9845, 0.9763, 0.4485], ["Ga", 0.2785, 0.2867, 0.4471], ["Ga", 0.0241, 0.5249, 0.4548], ["Ga", 0.2184, 0.7394, 0.458], ["Ga", 0.5051, 0.0327, 0.4554], ["Ga", 0.7133, 0.2341, 0.4545], ["Ga", 0.4916, 0.4847, 0.4567], ["Ga", 0.7958, 0.7847, 0.4511], ["Sb", 0.1275, 0.3872, 0.4068], ["Sb", 0.3703, 0.1285, 0.4061], ["Sb", 0.1224, 0.8671, 0.4051], ["Sb", 0.3701, 0.6262, 0.4157], ["Sb", 0.6267, 0.383, 0.408], ["Sb", 0.8624, 0.1228, 0.4105], ["Sb", 0.6289, 0.886, 0.4145], ["Sb", 0.8828, 0.6289, 0.4079], ["Ga", 0.9952, 0.2492, 0.3655], ["Ga", 0.2476, 0.9966, 0.3626], ["Ga", 0.0008, 0.7474, 0.3603], ["Ga", 0.2555, 0.5082, 0.3628], ["Ga", 0.5016, 0.2529, 0.363], ["Ga", 0.7466, 0.9992, 0.363], ["Ga", 0.5013, 0.754, 0.3679], ["Ga", 0.7563, 0.5038, 0.3631], ["Sb", 0.125, 0.125, 0.3177], ["Sb", 0.375, 0.375, 0.3177], ["Sb", 0.125, 0.625, 0.3177], ["Sb", 0.375, 0.875, 0.3177], ["Sb", 0.625, 0.125, 0.3177], ["Sb", 0.875, 0.375, 0.3177], ["Sb", 0.625, 0.625, 0.3177], ["Sb", 0.875, 0.875, 0.3177], ["Ga", 0.0, 0.0, 0.2723], ["Ga", 0.25, 0.25, 0.2723], ["Ga", 0.0, 0.5, 0.2723], ["Ga", 0.25, 0.75, 0.2723], ["Ga", 0.5, 0.0, 0.2723], ["Ga", 0.75, 0.25, 0.2723], ["Ga", 0.5, 0.5, 0.2723], ["Ga", 0.75, 0.75, 0.2723], ["Sb", 0.125, 0.375, 0.2269], ["Sb", 0.375, 0.125, 0.2269], ["Sb", 0.125, 0.875, 0.2269], ["Sb", 0.375, 0.625, 0.2269], ["Sb", 0.625, 0.375, 0.2269], ["Sb", 0.875, 0.125, 0.2269], ["Sb", 0.625, 0.875, 0.2269], ["Sb", 0.875, 0.625, 0.2269], ["Ga", 0.0, 0.25, 0.1815], ["Ga", 0.25, 0.0, 0.1815], ["Ga", 0.0, 0.75, 0.1815], ["Ga", 0.25, 0.5, 0.1815], ["Ga", 0.5, 0.25, 0.1815], ["Ga", 0.75, 0.0, 0.1815], ["Ga", 0.5, 0.75, 0.1815], ["Ga", 0.75, 0.5, 0.1815], ["Sb", 0.125, 0.125, 0.1361], ["Sb", 0.375, 0.375, 0.1361], ["Sb", 0.125, 0.625, 0.1361], ["Sb", 0.375, 0.875, 0.1361], ["Sb", 0.625, 0.125, 0.1361], ["Sb", 0.875, 0.375, 0.1361], ["Sb", 0.625, 0.625, 0.1361], ["Sb", 0.875, 0.875, 0.1361], ["Ga", 0.998, 0.0062, 0.0891], ["Ga", 0.2513, 0.2448, 0.0903], ["Ga", 0.0053, 0.4939, 0.0911], ["Ga", 0.2492, 0.7501, 0.0903], ["Ga", 0.5044, 0.996, 0.0907], ["Ga", 0.7495, 0.2522, 0.0913], ["Ga", 0.5139, 0.4889, 0.0905], ["Ga", 0.7549, 0.7428, 0.0906], ["Sb", 0.1158, 0.3571, 0.0453], ["Sb", 0.3773, 0.1158, 0.0441], ["Sb", 0.1325, 0.8894, 0.0444], ["Sb", 0.3828, 0.6143, 0.05], ["Sb", 0.6254, 0.3535, 0.0397], ["Sb", 0.8638, 0.1332, 0.042], ["Sb", 0.6308, 0.8711, 0.0443], ["Sb", 0.8785, 0.6144, 0.0456], ["Ga", 0.9704, 0.2684, 0.9926], ["Ga", 0.2816, 0.9823, 0.9933], ["Ga", 0.9815, 0.7738, 0.0103], ["Ga", 0.2656, 0.4722, 0.0111], ["Ga", 0.5134, 0.1947, 0.9914], ["Ga", 0.7174, 0.0216, 0.9975], ["Ga", 0.4577, 0.7831, 0.0125], ["Ga", 0.7647, 0.4774, 0.0002], ["Si", 0.9052, 0.7033, 0.8006], ["O", 0.4955, 0.8421, 0.7709], ["O", 0.6237, 0.6915, 0.5584], ["O", 0.0339, 0.9899, 0.5436], ["O", 0.6553, 0.45, 0.8926], ["O", 0.826, 0.947, 0.6878], ["O", 0.8122, 0.0288, 0.9561], ["O", 0.2947, 0.8078, 0.6208], ["Si", 0.9274, 0.2951, 0.8349], ["Si", 0.0597, 0.2692, 0.9065], ["Si", 0.5562, 0.8043, 0.5497], ["O", 0.8036, 0.7284, 0.6897], ["O", 0.3816, 0.7261, 0.9091], ["O", 0.7351, 0.1426, 0.6905], ["O", 0.3792, 0.9367, 0.8221], ["O", 0.1948, 0.6174, 0.9157], ["O", 0.9836, 0.0235, 0.7913], ["O", 0.2608, 0.0591, 0.9474], ["O", 0.9688, 0.3407, 0.7113], ["O", 0.5467, 0.3646, 0.7154], ["O", 0.7886, 0.0437, 0.8315], ["O", 0.764, 0.5254, 0.83], ["Si", 0.6118, 0.3712, 0.7564], ["Si", 0.2589, 0.9907, 0.8245], ["O", 0.213, 0.3018, 0.4947], ["O", 0.9011, 0.651, 0.6241], ["O", 0.5801, 0.0487, 0.9668], ["O", 0.0096, 0.4872, 0.5073], ["O", 0.2968, 0.1016, 0.7025], ["O", 0.5449, 0.3324, 0.5338], ["O", 0.364, 0.2975, 0.6788], ["Si", 0.5564, 0.9848, 0.9237], ["O", 0.2024, 0.5305, 0.5467], ["O", 0.5267, 0.4182, 0.7891], ["O", 0.424, 0.3411, 0.4684], ["Si", 0.2638, 0.2296, 0.7016], ["O", 0.2574, 0.1, 0.7977], ["O", 0.3672, 0.3821, 0.8953], ["O", 0.9881, 0.6091, 0.8146], ["Si", 0.8239, 0.6216, 0.6617], ["Si", 0.5258, 0.4609, 0.5465], ["O", 0.3617, 0.7176, 0.693], ["Si", 0.2583, 0.2447, 0.534], ["O", 0.8116, 0.6525, 0.7718], ["O", 0.7933, 0.2823, 0.4962], ["Si", 0.6618, 0.038, 0.8459], ["O", 0.1855, 0.2667, 0.8947], ["Si", 0.6352, 0.9236, 0.6164], ["O", 0.0107, 0.934, 0.9353], ["Si", 0.2768, 0.9331, 0.6047], ["Si", 0.9389, 0.4679, 0.9333], ["Si", 0.2595, 0.7142, 0.8922], ["Si", 0.8678, 0.0855, 0.7958], ["O", 0.4385, 0.2013, 0.7777], ["O", 0.76, 0.1659, 0.6169], ["O", 0.1767, 0.5154, 0.8084], ["O", 0.3151, 0.9423, 0.5599], ["Si", 0.9028, 0.8155, 0.8731], ["Si", 0.0312, 0.9554, 0.5894], ["O", 0.6745, 0.8322, 0.6465], ["O", 0.2447, 0.8903, 0.6886], ["O", 0.002, 0.5684, 0.9529], ["O", 0.2375, 0.0161, 0.8707], ["O", 0.8847, 0.5333, 0.6898], ["O", 0.0887, 0.0596, 0.4745], ["O", 0.5323, 0.5288, 0.506], ["Si", 0.3355, 0.9883, 0.6832], ["O", 0.2492, 0.6942, 0.8449], ["Si", 0.1219, 0.6209, 0.9557], ["O", 0.1404, 0.2382, 0.6815], ["O", 0.1928, 0.826, 0.9031], ["O", 0.0319, 0.5112, 0.749], ["O", 0.7417, 0.37, 0.6322], ["O", 0.0836, 0.4851, 0.6722], ["Si", 0.8351, 0.068, 0.7078], ["O", 0.9948, 0.2258, 0.8674], ["O", 0.9984, 0.3934, 0.8154], ["O", 0.2568, 0.3308, 0.5709], ["O", 0.6582, 0.8534, 0.5232], ["O", 0.3693, 0.8655, 0.9847], ["O", 0.5604, 0.229, 0.6555], ["O", 0.9916, 0.8326, 0.5974], ["O", 0.5315, 0.432, 0.6454], ["Si", 0.4914, 0.5452, 0.7863], ["O", 0.7408, 0.9592, 0.5909], ["O", 0.123, 0.6378, 0.4831], ["O", 0.3913, 0.5629, 0.8163], ["O", 0.9822, 0.9041, 0.852], ["O", 0.8333, 0.7434, 0.5586], ["Si", 0.9393, 0.7169, 0.5845], ["O", 0.0297, 0.3975, 0.911], ["Si", 0.865, 0.2303, 0.5303], ["Si", 0.8181, 0.0613, 0.5877], ["O", 0.9926, 0.7448, 0.8976], ["Si", 0.0061, 0.2414, 0.683], ["Si", 0.8778, 0.921, 0.9455], ["O", 0.2537, 0.8334, 0.4968], ["O", 0.1736, 0.6788, 0.662], ["O", 0.4491, 0.9473, 0.703], ["Si", 0.049, 0.5034, 0.7967], ["Si", 0.3397, 0.6214, 0.7251], ["Si", 0.4817, 0.2584, 0.5017], ["O", 0.9777, 0.8052, 0.7834], ["Si", 0.6091, 0.5334, 0.9267], ["O", 0.3821, 0.1993, 0.5246], ["O", 0.1491, 0.9698, 0.6097], ["O", 0.5686, 0.0453, 0.7552], ["O", 0.4332, 0.9943, 0.9082], ["Si", 0.4179, 0.3798, 0.9403], ["O", 0.8921, 0.2137, 0.7998], ["O", 0.5676, 0.1725, 0.4795], ["Si", 0.5606, 0.1555, 0.7814], ["O", 0.696, 0.5521, 0.9614], ["Si", 0.7224, 0.5638, 0.7873], ["O", 0.0892, 0.7515, 0.964], ["O", 0.0302, 0.65, 0.5597], ["O", 0.5937, 0.1381, 0.827], ["Si", 0.3556, 0.8875, 0.5185], ["O", 0.3471, 0.0076, 0.6356], ["Si", 0.6574, 0.1447, 0.6528], ["O", 0.8925, 0.8803, 0.4714], ["Si", 0.311, 0.2175, 0.7882], ["Si", 0.4924, 0.87, 0.8179], ["Si", 0.7272, 0.7365, 0.5309], ["O", 0.8548, 0.5124, 0.9007], ["O", 0.7126, 0.4589, 0.757], ["O", 0.3659, 0.1729, 0.8853], ["O", 0.4526, 0.5733, 0.7415], ["O", 0.936, 0.039, 0.6071], ["O", 0.809, 0.0613, 0.754], ["O", 0.9434, 0.2706, 0.6408], ["O", 0.4962, 0.7716, 0.8493], ["O", 0.754, 0.6843, 0.4892], ["O", 0.0268, 0.2112, 0.9474], ["O", 0.1826, 0.1398, 0.5432], ["O", 0.6502, 0.8696, 0.7209], ["O", 0.277, 0.5264, 0.7002], ["O", 0.4072, 0.4806, 0.5676], ["O", 0.2485, 0.4996, 0.6218], ["O", 0.9888, 0.1991, 0.5208], ["O", 0.606, 0.9313, 0.827], ["Si", 0.2788, 0.4611, 0.5768], ["Si", 0.8339, 0.29, 0.6157], ["Si", 0.3025, 0.2834, 0.8743], ["O", 0.8716, 0.8372, 0.9823], ["Si", 0.0303, 0.9094, 0.8076], ["O", 0.6021, 0.0324, 0.6405], ["O", 0.5664, 0.8505, 0.9225], ["Si", 0.493, 0.3322, 0.6741], ["O", 0.6018, 0.6161, 0.793], ["O", 0.951, 0.1273, 0.6979], ["Si", 0.7408, 0.8436, 0.6877], ["O", 0.8822, 0.3971, 0.9701], ["O", 0.8233, 0.8709, 0.9049], ["O", 0.8617, 0.307, 0.5703], ["O", 0.8406, 0.7474, 0.8396], ["O", 0.2563, 0.2677, 0.7478], ["O", 0.4877, 0.2686, 0.9471], ["O", 0.8108, 0.114, 0.545], ["Si", 0.1964, 0.5464, 0.6624], ["Si", 0.2692, 0.6098, 0.8087], ["O", 0.6219, 0.4809, 0.5793], ["O", 0.4403, 0.788, 0.5295], ["O", 0.6462, 0.2477, 0.766], ["O", 0.1823, 0.5862, 0.9942], ["O", 0.295, 0.2968, 0.8262], ["O", 0.1621, 0.9121, 0.8076], ["O", 0.7077, 0.5711, 0.6462], ["Si", 0.5396, 0.9259, 0.7371], ["Si", 0.0753, 0.0977, 0.5193], ["Si", 0.9912, 0.4704, 0.7061], ["Si", 0.2664, 0.7736, 0.666], ["Si", 0.0915, 0.5762, 0.5265], ["Si", 0.6485, 0.4672, 0.6256], ["O", 0.6442, 0.0371, 0.893], ["O", 0.2707, 0.6626, 0.764], ["O", 0.539, 0.88, 0.5889], ["O", 0.8179, 0.3382, 0.857], ["O", 0.5823, 0.6478, 0.905], ["Si", 0.5077, 0.7524, 0.8969], ["O", 0.4241, 0.9767, 0.4946], ["Si", 0.0738, 0.8238, 0.9228], ["O", 0.3231, 0.3884, 0.9727], ["Si", 0.3198, 0.0612, 0.905], ["Si", 0.7707, 0.4556, 0.87], ["O", 0.4971, 0.485, 0.9442]]}, "definitions": "The barrier for holes is the channel's valence edge less the insulator's, and that for electrons is the insulator's conduction edge less the channel's. By our own rule, the glass's valence edge passes over one filled level for every 20 anions, which in oxides usually puts it 0.2 to 0.7 eV under the highest, and with nitrogen can put it further. Its conduction edge passes over up to as many empty levels that are spread over fewer than ten atoms.", "run_times": ["r²SCAN and HSE06 on the channel's crystal in our DFT code (8 atoms): 64 s on 16 vCPUs (AMD EPYC).", "melt, quench and vibrations of the glass with PET-MAD, 6 runs (117 atoms): 2,438 to 2,602 s each on 4 vCPUs (AMD EPYC).", "r²SCAN relaxation of the glass in our DFT code, 6 runs (117 atoms): 114 to 294 s each on 16 vCPUs (AMD EPYC, Intel Xeon).", "levels of the glass in our DFT code, once with HSE06 and twice with dielectric-dependent PBE0, 6 runs (117 atoms): 205 to 374 s each on 16 vCPUs (AMD EPYC, Intel Xeon).", "melt and quench of the insulator on the channel with PET-MAD, 10 runs (274 atoms): 615 to 1,414 s each on 16 vCPUs (AMD EPYC, Intel Xeon).", "r²SCAN relaxation of the stack in our DFT code, 10 runs (274 atoms): 260 to 654 s each on 16 vCPUs (AMD EPYC, Intel Xeon)."]}